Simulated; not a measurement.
{"formula": "RuAsSe", "space_group": "P2_1", "property": "spin–orbit splittings at the band edges", "method": {"name": "r²SCAN with spin–orbit coupling", "program": "dft", "known_error": "In our tests on 11 semiconductors with no atom heavier than tellurium, r²SCAN's split-off energies were typically 5% under the measured ones (in Carrier and Wei, arXiv:cond-mat/0403409), while its gaps are usually too narrow, and its spin splittings have had only one test against measurement (Sakano et al., arXiv:1205.3005)."}, "notes": ["The bands, and so the gap, were made self-consistent with spin–orbit coupling, with no atom moved.", "Coordinates of k are in the reciprocal axes of the conventional cell."], "structure": {"cell": {"a": 6.12, "b": 6.09, "c": 6.201, "beta": 112.98}, "sites": [["Ru", "2a", 0.2243, 0, 0.4571], ["Ru", "2a", 0.2247, 0.4985, 0.9591], ["As", "2a", 0.1553, 0.1397, 0.0737], ["As", "2a", 0.3501, 0.6332, 0.3758], ["Se", "2a", 0.1603, 0.3748, 0.5672], ["Se", "2a", 0.3461, 0.8808, 0.8799]], "relaxed_in": "r²SCAN", "starting_structure": "a calculated one from the Open Quantum Materials Database"}, "values": {"r²SCAN_gap_without_the_coupling_eV": 1.05, "r²SCAN_gap_with_the_coupling_eV": 1.01, "valence_top_at": "zone-boundary point k = (0.5, 0, 0)", "conduction_bottom_at": "near k = (0.27, 0.42, −0.52)", "valence_spin_splitting_meV": 0, "valence_spin_splitting_coefficient_α_eV_Å": 0.06, "conduction_spin_splitting_meV": 72}, "ground_state": {"method": "r²SCAN", "program": "dft", "energy_above_hull_meV_per_atom": 33, "magnetic_order": "none"}, "notes_on_the_results": {"notes": ["Without the coupling, neither edge is a threefold level that lies clear of the other bands, so no split-off energy is given.", "Spins at the valence edge: the band's two branches lie within 1 meV of each other. Near the zone-boundary point k = (0.5, 0, 0) they part by 2αk, with a linear coefficient α of 0.06 eV Å along [0 0 1] and next to nothing across it. The spins keep mostly to one axis, roughly along [3 0 2]. Their component along it makes up 92% of their squared length, with each direction of k weighted by its splitting squared. Rashba's pattern makes up 40% of the spins' squared length, with the same weights.", "Spins at the conduction edge: the band's two branches lie 72 meV apart. The edge is a valley away from the k-points at which time reversal makes them meet, so it has no linear coefficient. Of such points the band comes nearest to the edge at the zone-boundary point k = (0.5, 0.5, −0.5), 53 meV higher, near which its branches part by 2αk, with α of 0.12 eV Å along [0 1 0] and next to nothing across it.", "The remaining notes are on the crystal's structure and ground state.", "The crystal lies 33 meV per atom above another structure of this formula, one from our own calculations in space group P2_1/c.", "At its size, the gap in r²SCAN is typically 20 to 40% too narrow, by our tests, and can be under half the real one."]}, "run_times": {"this_property": ["r²SCAN+SOC single point with band energies (12 atoms, 48 k-points, with a search for the band edges over many further k-points): 57 s on 16 vCPUs (AMD EPYC)."]}}